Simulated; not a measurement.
{"formula": "NbCoSb", "space_group": "F-43m", "property": "phonon-limited electrical resistivity", "method": {"name": "An attempt at harmonic phonons and their coupling to each spin's electrons by linear response in PBEsol, without spin–orbit coupling", "program": "dft", "known_error": "It leaves out magnons and disorder of the spins, and in our tests it gave 0.24 to 0.79 times the measured resistivities of seven magnets that are ordered at 300 K, and Fe's current a polarisation of 21%, against 77% measured in a film (arXiv:2412.20531)."}, "notes": ["It's in PBEsol since we don't run r²SCAN's linear response on magnets.", "The remaining notes are on the crystal's structure and ground state.", "r²SCAN puts the magnetic metals Cr, Fe and Co too low in energy beside many of their compounds, so one that has been made can seem unstable, most of all where that element is among its competing phases.", "r²SCAN can give a metal moments that are too large, or that the real one lacks, and can choose the wrong order."], "structure": {"cell": {"a": 5.947}, "sites": [["Nb", "4a", 0, 0, 0], ["Co", "4c", 0.25, 0.25, 0.25], ["Sb", "4b", 0.5, 0.5, 0.5]], "relaxed_in": "r²SCAN", "starting_structure": "a calculated one from the Materials Project"}, "values": {"resistivity_300K_microohm_cm": null}, "ground_state": {"method": "r²SCAN", "program": "dft", "energy_above_hull_meV_per_atom": 159, "magnetic_order": "ferromagnetic"}, "notes_on_the_results": {"notes": ["No value is given. PBEsol loses its moments, so the response would be of another state than the ground state's. Either state may be the real one."]}, "run_times": {"this_property": ["PBEsol single point (3 atoms, 6×6×6 k-mesh, spin-polarised): 6 s on 4 vCPUs (AMD EPYC).", "PBEsol relaxation, 3 runs (3 atoms): from 12 s (9×9×9 k-mesh, spin-polarised, 4 steps) to 21 s (16×16×16 k-mesh, spin-polarised, 2 steps) on 4 vCPUs (AMD EPYC), summing to 45 s.", "Together these used 3.4 vCPU-minutes."]}}